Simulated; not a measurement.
{"formula": "Sr2CaAu4Ga3", "space_group": "P-4m2", "property": "orbital make-up of the electronic states", "method": {"name": "r²SCAN, with Löwdin's projections of the states", "program": "our DFT code", "known_error": "In our tests on 61 crystals, our DFT code and VASP agreed within 0.05 eV on a centre and 1 point on a share nine times in ten, but another choice of orbitals often changes a share by 10 to 60% of itself, and typically moves a centre by 0.1 eV, or by 0.3 for an early metal's d and 0.7 for a metal's p."}, "notes": ["Our DFT code projects the states on free atoms' orbitals, made orthogonal by Löwdin's method, and our own script averages over energy, so counts and shares are approximate.", "A shell's centre is the mean energy of the middle 80% of its filled states, over all its element's atoms, and its marks are the means around their 10% and 90% points. Its count includes its share of the bonds, so a formally empty shell has one too.", "Energies are from the Fermi level, and states are counted down to −12 eV, or −17 for Ga 4s and Ga 4p. A shell may have gaps between its marks, so its centre is a mean and needn't be a level. Weight in a distant band can pull a mark far out, and the centre too.", "Densities of states are of both spins, and are converged to about 5%, except beside narrow peaks and in dips. Those at the Fermi level are averaged over about 0.1 eV, so beside a steep edge they take in its tail.", "The rest of the states lies in shells that aren't named, such as most elements' outer s, or in no orbital, as between the atoms. Most metals' empty p shells aren't projected on, so their neighbours' counts and shares take in part of that weight.", "The empty d shells of Sr and Ca are projected on for the shares, and not for the counts.", "The d shells of Sr and Ca are wide enough to take in part of the neighbours' states, so their weight at the Fermi level can be too high.", "These states are calculated without spin–orbit coupling, which would split Au 5d."], "values": {"filled_shells": {"Au 5d": {"electrons_per_atom": 9.7, "centre_eV": -4.98, "lower_mark_eV": -5.9, "upper_mark_eV": -4.1}, "Ga 4s": {"electrons_per_atom": 1.5, "centre_eV": -6.27, "lower_mark_eV": -8.6, "upper_mark_eV": -1.6}, "Ga 4p": {"electrons_per_atom": 2.7, "centre_eV": -2.66, "lower_mark_eV": -5.9, "upper_mark_eV": -0.3}}, "states_at_the_fermi_level_per_eV_per_atom": 0.48, "mean_states_per_eV_per_atom_in_ranges_from_the_fermi_level": {"−1.5 to 0 eV": 0.42, "−0.3 to 0 eV": 0.45, "0 to 0.3 eV": 0.47, "0 to 1.5 eV": 0.45}, "shares_at_the_fermi_level_percent": {"Ga 4p": 44, "Sr 4d": 22, "Ca 3d": 9, "Au 5d": 8, "Ga 4s": 3, "the rest": 14}, "states_at_the_fermi_level_per_eV_per_atom_of_its_element": {"Sr 4d": 0.52, "Ca 3d": 0.44, "Au 5d": 0.094, "Ga 4s": 0.055, "Ga 4p": 0.71}}, "structure": {"cell": {"a": 4.546, "c": 11.228}, "sites": [["Sr", "2g", 0, 0.5, 0.274], ["Ca", "1a", 0, 0, 0], ["Au", "1c", 0.5, 0.5, 0.5], ["Au", "1d", 0, 0, 0.5], ["Au", "2g", 0, 0.5, 0.8432], ["Ga", "1b", 0.5, 0.5, 0], ["Ga", "2g", 0, 0.5, 0.6162]], "relaxed_in": "r²SCAN", "starting_structure": "a calculated one from the Alexandria database"}, "ground_state": {"method": "r²SCAN", "program": "our DFT code", "energy_above_hull_meV_per_atom": 73, "magnetic_order": "none"}, "notes_on_the_results": {"notes": ["Within 1.5 eV of the Fermi level the density of states, per eV and atom and averaged over about 0.1 eV, is highest (0.56) at +0.65 eV. Within 1.5 eV of the Fermi level it is lowest (0.30) at the lower end of that range."]}, "run_times": {"this_property": ["Our DFT code, r²SCAN single point with density of states, 2 runs (10 atoms, 256 k-points, 1,350-point k-mesh for the density of states): 41 to 42 s each on 16 vCPUs (AMD EPYC).", "Of these, the runs added for the analysis of the shells (methods run: r²SCAN) used 11 vCPU-minutes.", "Of these, the runs added for the analysis of the Fermi level (methods run: r²SCAN) used 11 vCPU-minutes.", "A calculation may also rest on runs that weren't added for it."]}}